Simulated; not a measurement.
{"formula": "Mg16Al12S", "space_group": "R3m", "property": "Bader charges", "method": {"name": "r²SCAN, with Bader's analysis of the density", "program": "our DFT code", "known_error": "In our tests on over 100 crystals, our DFT code's and VASP's mean charges of an element differed by 0.01 e in the median, and by about 0.3 e at most, in perchlorates, where our DFT code's match a calculation with all the electrons."}, "notes": ["Sites are numbered by element in the order of the structure's list, and are given only where an element's atoms differ by 0.05 e or more.", "A Bader charge is not an oxidation state: in a salt it's usually smaller, and in an alloy it also counts how the atoms share the space.", "Our own script averages the atoms' charges, and gives any maximum of the density on a bond between two like atoms of a non-metal or metalloid to those atoms.", "Electrons between the atoms, as in an electride, count as an atom's unless the density has a maximum there."], "values": {"mean_charges_e": {"Mg": 1.4, "Al": -1.73, "S": -1.57}, "charges_of_unlike_sites_e": {"Mg1": 1.52, "Mg2": 1.45, "Mg3": 1.42, "Mg4": 1.25, "Mg5": 1.41, "Al1": -1.61, "Al2": -1.81, "Al3": -1.75}, "mean_basin_volumes_Å3": {"Mg": 8.1, "Al": 34.5, "S": 28.2}}, "structure": {"cell": {"a": 14.6, "c": 9.303}, "sites": [["Mg", "3a", 0, 0, 0], ["Mg", "9b", 0.094, 0.906, 0.4608], ["Mg", "9b", 0.116, 0.884, 0.8556], ["Mg", "9b", 0.1998, 0.8002, 0.0822], ["Mg", "18c", 0.0446, 0.3596, 0.331], ["Al", "9b", 0.2047, 0.7953, 0.5776], ["Al", "9b", 0.27, 0.73, 0.3544], ["Al", "18c", 0.1462, 0.48, 0.8124], ["S", "3a", 0, 0, 0.3699]], "relaxed_in": "r²SCAN", "starting_structure": "a calculated one from the Alexandria database"}, "ground_state": {"method": "r²SCAN", "program": "our DFT code", "energy_above_hull_meV_per_atom": 103, "magnetic_order": "none"}, "run_times": {"this_property": ["Our DFT code, r²SCAN single point with Bader charges (29 atoms, 6×6×6 k-mesh): 31 s on 16 vCPUs (Intel Xeon)."]}}